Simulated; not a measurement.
{"formula": "CaCuIn6", "space_group": "P4/mmm", "property": "optical response and colour of a metal", "method": {"name": "r²SCAN", "program": "dft", "known_error": "In our tests on 21 metals, its reflectance near 633 nm missed the measured one by 4 percentage points in the median, but by 19 to 28 in copper, TiN and AuAl₂, and in an earlier test by 38 in VN."}, "notes": ["The spectrum is that of independent particles, without local fields or spin–orbit coupling. The free electrons' damping isn't calculated, but taken as 0.1 eV. The transitions between bands are smeared by 0.1 eV, and their lifetimes, which would smooth peaks and dips, are left out.", "A reflectance is a flat surface's at normal incidence, and the colour is that of its mirror reflection in daylight. They and ε are means over polarisations. The film is free-standing and has that mean ε, and the sunlight is AM1.5G. The sphere is far smaller than the wavelength, and a value for a range is a mean over photon energy.", "The lowest plasmon is taken as the first energy at which ε₁ rises through zero with an ε₂ under 2, or under 5 if that zero is sharp. The strongest peak of energy loss can lie far higher. Over 8 eV ε₁ often grazes zero, so the plasmon can be many eV wide, and another zero could have counted. Its energy hasn't been tested against measurement."], "structure": {"cell": {"a": 4.628, "c": 9.379}, "sites": [["Ca", "1a", 0, 0, 0], ["Cu", "1b", 0, 0, 0.5], ["In", "2h", 0.5, 0.5, 0.1464], ["In", "4i", 0, 0.5, 0.3381]], "relaxed_in": "r²SCAN", "starting_structure": "a calculated one from the Alexandria database"}, "values": {"unscreened_plasma_energy_of_free_electrons_eV": 4.89, "least_unscreened_plasma_energy_over_polarisations_eV": 4.54, "polarisation_of_plasmon_and_onset": "across c", "lowest_plasmon_eV": 11.49, "interband_onset_eV": null, "reflectance_percent": {"450 nm": 73, "550 nm": 69, "633 nm": 70, "650 nm": 70}, "permittivity_at_633_nm": {"ε1": -14, "ε2": 30}, "interband_ε2": {"0.5 eV": 90, "0.75 eV": 57, "1 eV": 47, "1.25 eV": 36, "1.5 eV": 46, "2 eV": 29, "3 eV": 12, "5 eV": 3.1}, "plasmonic_quality_−ε1/ε2_at_633_nm": 0.48, "colour_CIELAB": {"L*": 87, "a*": 0, "b*": -3, "C*": 3}, "sunlight_absorbed_by_an_opaque_piece_percent": 29, "daylight_through_a_10_nm_film_percent": 13, "width_of_hyperbolic_range_eV": 0.0, "absorption_of_a_small_sphere_in_water_um2_per_um3": {"400 to 700 nm": 9.7, "700 to 1350 nm": 3.3}, "mean_interband_ε2_from_800_to_2500_nm": 50}, "ground_state": {"method": "r²SCAN", "program": "dft", "energy_above_hull_meV_per_atom": 56, "magnetic_order": "none"}, "notes_on_the_results": {"notes": ["The free electrons' plasma energy is 4.89 eV (5.1 across c and 4.5 along c). The plasmon is given for light polarised across c, where the crystal conducts best. That polarisation's ε₁ first rises through zero at 1.45 eV, but with an ε₂ of 39 that is too damped to count as a plasmon. The lowest zero that is sharp, or has little loss, is the plasmon at 11.49 eV.", "For light polarised across c, the ε₂ of the transitions between bands is already over 1 at 0.3 eV, the lowest energy that is looked at, so no onset is given. A clear window, in which it stays under 1 just above the plasmon, is looked for only where the plasmon lies under 5 eV.", "At 633 nm, depending on the polarisation, it reflects 71% across c and 68% along c, a contrast of 3 points.", "The absorption of a small sphere of it in water has no strong, clear peak between 0.5 and 5 eV, but rises to 128 μm² per μm³ by 5 eV. The sphere's plasmon needs ε₁ near −3.5 and a small ε₂.", "From 1.26 eV to 1.44 eV, ε₁ is negative for one polarisation and positive for another. But to count as hyperbolic it has to be larger in size than ε₂ in both, and no such range is 0.05 eV wide. Within that stretch it comes nearest at 1.33 eV, where ε is −4.0 + 36i across c and 4.1 + 41i along c."]}, "run_times": {"this_property": ["r²SCAN single point with independent-particle optics (8 atoms, 294 k-points, 147-point k-mesh for the optics, 116 bands, k·p interpolation between the k-points): 78 s on 4 vCPUs (Intel Xeon)."]}}